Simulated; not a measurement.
{"formula": "NaCu4S4", "space_group": "P-3m1", "property": "plasma frequency and Fermi velocity", "method": {"name": "r²SCAN", "program": "The DFT code and BoltzTraP2 26.3.1", "known_error": "In our tests on 28 metals, its plasma frequencies missed the measured ones by 13% in the median and were mostly too high, most of all in the magnets Fe and FeSn, at 1.7 and 2.6 times the measured."}, "notes": ["BoltzTraP2 interpolated the bands from 1164 irreducible k-points. The sums over the Fermi surface are at 300 K, without spin–orbit coupling. The plasma frequency is Drude's, unscreened. All electrons are taken to have one mean free path λ, which isn't calculated. Correlations that make electrons heavier are left out."], "structure": {"cell": {"a": 3.797, "c": 12.087}, "sites": [["Na", "1a", 0, 0, 0], ["Cu", "2d", "1/3", "2/3", 0.1863], ["Cu", "2d", "1/3", "2/3", 0.6471], ["S", "2c", 0, 0, 0.4128], ["S", "2d", "1/3", "2/3", 0.8405]], "relaxed_in": "r²SCAN", "starting_structure": "a calculated one from the Materials Project"}, "values": {"plasma_frequency_eV": 2.87, "rms_fermi_velocity_1e5_m_per_s": 4.6, "resistivity_times_mean_free_path_1e-16_ohm_m2": 27.9, "lowest_plasma_frequency_eV": 0.25, "highest_plasma_frequency_eV": 3.51, "resistivity_times_mean_free_path_along_best_axis_1e-16_ohm_m2": 18.7, "resistivity_times_mean_free_path_along_worst_axis_1e-16_ohm_m2": null}, "ground_state": {"method": "r²SCAN", "program": "dft", "energy_above_hull_meV_per_atom": 8, "magnetic_order": "none"}, "notes_on_the_results": {"notes": ["The plasma frequency is 3.51 eV in the ab plane and 0.25 along c, with a root mean square of 2.87. On their own k-mesh, these sums have 0.25 states per eV and atom at the Fermi level.", "The resistivity times λ is 18.7 × 10⁻¹⁶ Ω m² in the ab plane and 3700 along c, with a harmonic mean of 27.9. A product of over 999 isn't given as a value, since it is only rough, and the k-mesh's noise can make it far too low."]}, "run_times": {"this_property": ["r²SCAN single point with band energies (9 atoms, 432 k-points, bands at 69 k-points): 17 s on 4 vCPUs (AMD EPYC).", "r²SCAN single point with band energies, 6 runs (9 atoms, 432 k-points): from 10 s (bands at 320 k-points) to 23 s (bands at 1,164 k-points) on 16 vCPUs (AMD EPYC), summing to 81 s.", "BoltzTraP2, band interpolation and Boltzmann transport, 4 runs (9 atoms, 6 bands): from 2 s (69 irreducible k-points) to 8 s (1,164 irreducible k-points) on 4 vCPUs (AMD EPYC), summing to 17 s.", "Together these used 24 vCPU-minutes."]}}